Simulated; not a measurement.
{"title": "Diffusion of V through Ti₂AlC, by Al vacancies", "series": ["Guests in Ti₂AlC, on the Al site", "V in conducting carbides, on a metal's site"], "method": "Plane-wave PAW DFT in our DFT code, in a neutral periodic cell of the ideal crystal, of fixed size, at 0 K, with no zero-point energy or spin–orbit coupling. The learned potential PET-OMat-S 1.0 proposed starting structures, and gives none of the values. r²SCAN relaxed them with quicker settings: a 2×2×2 k-mesh, a smearing of 0.2 eV, coarser grids, larger cores for a host's late metals, and plane waves that fade out around 390 eV. r²SCAN's energies are single points at those structures, on a 6×6×5 mesh (interpolated from a coarser one) with that cutoff at 390 eV and a search for lower electronic and magnetic states, and are extrapolated from a smearing of 0.1 eV to none. PBEsol, RPBE and optB86b-vdW gave single points on the coarse mesh, with spin only where r²SCAN has moments and with those structures stretched to each one's own lattice, and take r²SCAN's correction for the mesh.", "search": "The potential found 14 forms and tried 48 paths between them. r²SCAN then made 9 relaxations, screened the saddles that could matter by single points, and made 3 climbing-image elastic bands, from bent starts. No saddle's vibrations were calculated. The search allows one vacancy, within 6.1 Å of the guest, and at most one host atom on a wrong site, so it leaves out clusters of vacancies. This is diffusion through the perfect lattice, while in a real film grain boundaries are often much faster.", "definitions": "The migration barrier is the highest saddle of the lowest path found on which the guest can travel without end, over the defect's lowest form. The pair has to travel as a whole, so the vacancy must also get round the guest, or leave it and come back. A binding energy is positive where the two attract. The activation energies are the highest saddle over the lone guest on its site, with and without the cost of making the vacancy, and hold at low temperature while few guests are paired. But where a vacancy costs less than the binding energy, most guests on these sites are paired in equilibrium, so the one with equilibrium vacancies counts from the pair, and equals the migration barrier. Clusters aren't allowed for. A guest that prefers another sort of site has to pay that difference too. A removed host atom joins its own pure element (hexagonal close-packed Ti; face-centred cubic Al; diamond), so energies for different sites aren't for one equilibrium. A relaxation volume is by how much the defect would swell the crystal at a fixed shape (which the bulk modulus also assumes), and directions are on the conventional cell's three axes.", "known_errors": "Against measurements, the main method's activation energies with equilibrium vacancies, taken at a pure element's chemical potential or midway between the two and not at these records' narrower limits, were 51% off on average (2.25 eV, and at worst 101% too high, for Mo in MoSi₂) for 10 cases in TiC, ZrC, NbC, NiAl, MoSi₂, TiSi₂, CoSi₂ and TiN, and 9 were too high. That misses our mark for the values. The other functionals erred alike. The cell's size and the search's limits explain a part. The rest, which wasn't tested, is probably that real samples are off stoichiometry, and diffuse by clusters of defects or along boundaries. So diffusion in a real film may be many decades faster. The barrier wasn't checked apart from the other terms. In tests, a final mesh 1.6 times as dense moved 9 barriers by 0.01 eV on average (0.4% of their size, and 0.03 eV at most), and 21 vacancies' formation energies by 0.03 eV on average (1.4% of their size, and 0.13 eV at most). Cells of twice the size moved 14 barriers by 0.09 eV on average (3.0% of their size, and 0.39 eV at most), and 12 vacancies' formation energies by 0.07 eV on average (2.3% of their size, and 0.29 eV at most). VASP in our DFT code's place moved 7 barriers by 0.01 eV on average (0.3% of their size, and 0.02 eV at most), and 4 vacancies' formation energies by 0.01 eV on average (0.3% of their size, and 0.02 eV at most). The search can miss a lower path or form. Of 53 routes that a test searched again, twice as hard and with other potentials, 4 ended with a saddle or a resting form over 0.1 eV lower, and 2 with one that much higher, by up to 23% of the barrier. Binding energies are less sure in proportion. The denser mesh moved 7 of them by 0.03 eV on average (9% of their size, and 0.06 eV at most), and the larger cells moved 10 by 0.04 eV (10%, and 0.14 eV at most).", "doubts": ["Some of these results are doubtful; see the notes after them."], "host": {"name": "Ti₂AlC", "structure": "layered MAX phase", "space_group": "P6_3/mmc (194)", "r²SCAN lattice constants, Å": [3.055, 3.055, 13.717], "r²SCAN bulk modulus, GPa": 147, "supercell": "128 sites, at least 12.22 Å from their images", "formation energy, eV per atom": {"r²SCAN": -0.83, "PBEsol": -0.77, "RPBE": -0.74, "optB86b-vdW": -0.77}, "r²SCAN mean Bader charges, e": {"Ti": 1.45, "Al": -0.82, "C": -2.07}}, "values": {"migration barrier, eV": {"r²SCAN": 0.92, "PBEsol": 1.36, "RPBE": 1.08, "optB86b-vdW": 1.22}, "vacancy's formation energy, eV": {"against pure Al": {"r²SCAN": 3.05, "PBEsol": 3.01, "RPBE": 2.76, "optB86b-vdW": 3.0}}, "activation energy with equilibrium vacancies, eV": {"against pure Al": {"r²SCAN": 3.89, "PBEsol": 3.88, "RPBE": 3.57, "optB86b-vdW": 3.82}}, "binding energy of the lowest pair, eV": {"r²SCAN": 0.07, "PBEsol": 0.49, "RPBE": 0.27, "optB86b-vdW": 0.4}, "activation energy at a fixed concentration of vacancies, eV": {"r²SCAN": 0.85, "PBEsol": 0.87, "RPBE": 0.81, "optB86b-vdW": 0.82}, "r²SCAN binding energy of a pair 5.29 Å apart, eV": 0.05, "the path's highest hop that moves the guest": {"in which": "the guest moves 3.13 Å", "its top over the lowest pair, eV": {"r²SCAN": 0.81, "PBEsol": 1.12, "RPBE": 0.9, "optB86b-vdW": 0.99}}, "directions": "That barrier is for travel within the (0 0 1) plane or any equivalent. No way in all three dimensions was established. A vacancy that goes further than 6.1 Å from the guest wasn't tried, and might open more directions at that barrier.", "agreement": "r²SCAN, PBEsol, RPBE and optB86b-vdW put the migration barrier from 0.92 to 1.36 eV, a spread of 48% of r²SCAN's value."}, "rates": {"about": "Each is log₁₀ of a rate in s⁻¹, as ν exp(−E/kT) with that functional's energy. ν is 4 THz, the frequency in a sine-shaped well of the limiting hop's r²SCAN height, length and mass. That leaves out the entropy and the number of equivalent hops, which can add two or more decades, and an error of 0.1 eV is 0.75 decades at 400 °C.", "one pair's passages over the highest saddle": {"100 °C": {"r²SCAN": 0.2, "PBEsol": -5.8, "RPBE": -2.0, "optB86b-vdW": -3.8}, "400 °C": {"r²SCAN": 5.7, "PBEsol": 2.4, "RPBE": 4.5, "optB86b-vdW": 3.5}, "800 °C": {"r²SCAN": 8.3, "PBEsol": 6.2, "RPBE": 7.5, "optB86b-vdW": 6.9}}}, "the lowest form, in r²SCAN": {"form": "The guest is on a site of Ti, 0.08 Å from its centre. Empty or shared site: Al (4.3 Å from the guest). An atom of Ti (2.8 Å from the guest) stands on a site of Al.", "guest's nearest atoms' distances, Å": {"C": [2.04, 2.04, 2.04]}, "guest's Bader charge, e": 0.96, "guest's Bader volume, Å³": 11.6, "guest's moment, μB": 0.15, "relaxation volume, Å³": -3.6, "atoms around the guest (x y z from it, Å)": "C 1.50 -0.85 -1.09; C -1.50 -0.85 -1.09; C 0.00 1.76 -1.04; Ti 1.53 0.91 -2.21; Ti -1.53 0.91 -2.21; Ti 0.00 -1.74 -2.25; Ti 0.00 -1.66 2.31; Al 1.45 0.88 2.32; Al -1.45 0.88 2.32; Ti 1.51 -2.62 0.06; Ti -1.51 -2.62 0.06; Ti 3.03 0.01 0.10; Ti -3.03 0.01 0.10; Ti 1.54 2.65 0.09; Ti -1.54 2.65 0.09"}, "the highest saddle, in r²SCAN": {"on a hop in which": "an atom of Al moves 3.14 Å", "that atom's nearest atoms' distances, Å": {"Al": [2.57, 2.94], "Ti": [2.68, 2.69, 3.02, 3.02, 3.09, 3.09]}, "guest's nearest atoms' distances, Å": {"Ti": [2.86, 2.86, 2.87, 2.87, 2.89, 2.89], "Al": [3.0, 3.0, 3.05, 3.06, 3.07]}, "guest's moment, μB": 2.5, "relaxation volume, Å³": 1.3, "atoms around the guest (x y z from it, Å)": "Ti -0.03 1.74 -2.28; Ti -0.03 1.74 2.28; Ti 1.49 -0.90 -2.28; Ti 1.49 -0.90 2.28; Ti -1.56 -0.93 -2.26; Ti -1.56 -0.93 2.26; Al 1.49 2.61 0.00; Al 3.00 -0.01 0.00; Al 1.54 -2.64 0.00; Al -1.52 2.66 0.00; Al -1.29 -2.78 0.00"}, "path": {"about": "Energies here are r²SCAN's with the quicker settings, over form A, which is the lowest with the final ones. These hops can be repeated without end, and each round advances the guest by 2.65 Å along [1 2 0] on average.", "forms": {"A": {"energy, eV": 0.0, "form": "The guest is on a site of Ti, 0.08 Å from its centre. Empty or shared site: Al (4.3 Å from the guest). An atom of Ti (2.8 Å from the guest) stands on a site of Al."}, "B": {"energy, eV": 0.03, "form": "The guest is on a site of Al, 0.04 Å from its centre. Empty site: Al (5.3 Å from the guest)."}, "C": {"energy, eV": 0.07, "form": "The guest is on a site of Al, 0.04 Å from its centre. Empty site: Al (3.1 Å from the guest)."}}, "hops": [{"from": "B", "to": "C", "in which": "an atom of Al moves 3.14 Å", "top, eV": 0.92}, {"from": "C", "to": "C", "in which": "the guest moves 3.13 Å", "top, eV": 0.8}, {"from": "C", "to": "C", "in which": "an atom of Al moves 3.13 Å", "top, eV": 0.7}, {"from": "C", "to": "B", "in which": "an atom of Al moves 3.14 Å", "top, eV": 0.92}]}, "notes_on_the_results": {"doubts": ["A host atom's hop limits the path, and atoms can take wrong sites well under its top. Cycles with two host atoms on wrong sites weren't tried, so the barrier is an upper bound.", "The host's atoms are arranged otherwise in the lowest pair than round the lone vacancy. The other methods take r²SCAN's choice for each, which may itself make their binding energies differ."]}, "run_times": ["r²SCAN relaxation of the perfect supercell, in our DFT code (128 atoms): 74 s on 16 vCPUs (AMD EPYC).", "r²SCAN single points at the full cutoff, on the fine mesh with a search for lower electronic states, and on the coarse mesh, in our DFT code, 2 runs (127 to 128 atoms): 352 to 357 s each on 32 vCPUs (AMD EPYC).", "single points in PBEsol, RPBE, optB86b-vdW, in our DFT code, 2 runs (127 to 128 atoms): 167 to 175 s each on 8 vCPUs (AMD EPYC).", "relaxations of a reference crystal or molecule in each functional, in our DFT code, 10 runs (1 to 8 atoms): 4 to 49 s each on 8 vCPUs (AMD EPYC, Intel Xeon).", "a search for forms and paths with the learned potential PET-OMat-S 1.0, which only proposes structures (127 atoms): 825 s on 8 vCPUs (AMD EPYC).", "a stretch of the search for the lowest path, which is many r²SCAN relaxations and elastic bands, in our DFT code (127 atoms): 301 s on one H100.", "r²SCAN single points at the full cutoff, on the fine mesh with a search for lower electronic states, and on the coarse mesh, in our DFT code, 6 runs (127 to 128 atoms): 31 to 75 s each on one H100.", "single points in PBEsol, RPBE, optB86b-vdW, in our DFT code, 2 runs (127 to 128 atoms): 27 to 114 s each on one H100.", "a search for single sites' forms with the learned potential PET-OMat-S 1.0, which only proposes structures, 2 runs (127 to 128 atoms): 78 to 171 s each on 4 vCPUs (Intel Xeon).", "r²SCAN relaxations of one site, in our DFT code, 2 runs (127 to 128 atoms): 98 to 485 s each on 8 vCPUs (AMD EPYC, AMD EPYC 9755)."]}